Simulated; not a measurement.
{"formula": "Ba2CoB6O12", "space_group": "R-3", "property": "dielectric response", "method": {"name": "r²SCAN+U (U = 2.3 eV on Co) finite displacements for the vibrations and the Born charges, by forces and Berry phases, and HSE06 perturbation theory for the electronic permittivity, at 0 K, in its magnetic order and averaged over that order's domains", "program": "dft", "known_error": "In our tests of this method on magnetic insulators in which HSE06 gave a value, most of them with a U, the electronic permittivity was typically 5% from the measured one (12 crystals, whose mean errors reached 10%), and the static one typically 7% (15, many measured at room temperature, whose mean errors reached 21%)."}, "notes": ["Perturbation theory here doesn't take r²SCAN with spin, so the electronic permittivity is HSE06's, on the same structure.", "The indices and the reflectance, at normal incidence, hold well below the gap and above the vibrations, and the polarisability is by Clausius and Mossotti's relation. A single permittivity is a mean over directions, and the single index and the reflectance follow from the mean electronic permittivity. The principal indices are listed lowest first, and the birefringence is their spread.", "Tensors have x along a and y in the plane of a and b, and a Born tensor is that of the atom at its site's listed position, with a row for each direction of the field. An element's sites are numbered in the structure's order.", "The listed frequencies are harmonic, at Γ and transverse, with each degenerate set given once. Stability away from Γ wasn't calculated.", "The remaining notes are on the crystal's structure and ground state.", "In our tests on oxides, the gap in r²SCAN with a U missed measured ones by 0.5 eV on average, and was about as often too wide as too narrow.", "r²SCAN+U can choose the wrong magnetic order, or give one to a crystal that really has none."], "caution": "The crystal's structure or ground state is in some doubt; see the notes after the results.", "values": {"static_permittivity": 7.32, "electronic_permittivity": 2.87, "ionic_permittivity": 4.45, "refractive_index": 1.69, "principal_refractive_indices": [1.618, 1.731, 1.731], "birefringence": 0.113, "reflectance_below_the_gap": 0.066, "electronic_polarisability_Å3_per_formula_unit": 22.1, "static_permittivity_tensor": [[7.74, 0, 0], [0, 7.74, 0], [0, 0, 6.48]], "electronic_permittivity_tensor": [[3.0, 0, 0], [0, 3.0, 0], [0, 0, 2.62]], "born_charges_e": [{"site": "Ba", "mean": 2.72, "tensor": [[2.77, -0.03, 0], [0.03, 2.77, 0], [0, 0, 2.64]]}, {"site": "Co", "mean": 2.33, "tensor": [[2.33, -0.19, 0], [0.19, 2.33, 0], [0, 0, 2.34]]}, {"site": "B", "mean": 2.14, "tensor": [[2.47, -0.19, 0.02], [-0.35, 3.09, -0.03], [-0.02, 0.04, 0.88]]}, {"site": "O1", "mean": -1.79, "tensor": [[-2.36, 0.38, 0.04], [0.37, -1.66, 0.08], [-0.02, 0.12, -1.37]]}, {"site": "O2", "mean": -1.65, "tensor": [[-2.55, -0.44, -0.01], [-0.36, -1.61, -0.05], [-0.02, -0.04, -0.78]]}], "infrared_active_frequencies_cm-1": [114, 125, 135, 188, 216, 229, 240, 278, 408, 496, 603, 652, 700, 701, 786, 965, 1114, 1237, 1413, 1509], "permittivity_that_each_adds": [0.91, 0.77, 0.46, 0.01, 1.03, 0.0, 0.02, 0.38, 0.15, 0.0, 0.0, 0.01, 0.0, 0.12, 0.0, 0.03, 0.0, 0.31, 0.24, 0.0], "other_optical_frequencies_cm-1": [94, 100, 146, 157, 164, 216, 224, 328, 407, 490, 599, 647, 680, 748, 786, 972, 1114, 1234, 1408, 1541], "highest_polar_longitudinal_frequency_cm-1": 1534}, "structure": {"cell": {"a": 7.083, "c": 16.632}, "sites": [["Ba", "6c", 0, 0, 0.2105], ["Co", "3a", 0, 0, 0], ["B", "18f", 0.0551, 0.2238, 0.5888], ["O", "18f", 0.0031, 0.7644, 0.0802], ["O", "18f", 0.0522, 0.2149, 0.4107]], "relaxed_in": "r²SCAN+U (U = 2.3 eV on Co)", "starting_structure": "a measured one from the Crystallography Open Database"}, "ground_state": {"method": "r²SCAN+U", "program": "dft", "energy_above_hull_meV_per_atom": 6, "magnetic_order": "ferromagnetic", "kind_of_order_is_decided_in_this_method": false}, "notes_on_the_results": {"notes": ["Of the 4.45 that the ions add to the mean permittivity, 1.03 comes from the vibration at 216 cm⁻¹ (kinetic energy 62% Co and 29% O), 0.91 from that at 114 cm⁻¹ (40% Ba, 31% O and 22% Co) and 0.77 from that at 125 cm⁻¹ (44% O, 42% Ba and 14% B). The polar vibrations' mean frequency, weighted by what each adds and taken over inverse squares, is 160 cm⁻¹.", "The lowest optical vibration's kinetic energy is 97% Ba, and the highest one's 74% B and 26% O.", "The structure's symmetry forbids piezoelectricity.", "For comparison, the crystal was relaxed again and calculated wholly in PBEsol, with a U of 3.32 eV on Co. Its volume there is 1.6% smaller. That gives a mean electronic permittivity of 3.21 and a static one of 8.04, with the lowest vibration at 93 cm⁻¹. That relaxation, and any run in PBEsol with phonons or Berry phases, count in this record's times, but not in its values.", "The remaining notes are on the crystal's structure and ground state.", "The magnetic order is undecided, since the lowest states are too close to rank with confidence."]}, "run_times": {"this_property": ["r²SCAN+U finite-difference Γ-point phonons with their ground state (21 atoms, 48 k-points, spin-polarised): 49 min on 16 vCPUs (AMD EPYC).", "r²SCAN+U single point with Berry-phase polarisation, 64 runs (21 atoms, 4×4×4 k-mesh, spin-polarised): 47 to 96 s each on 16 vCPUs (AMD EPYC), summing to 70 min.", "HSE06 single point (21 atoms, 12 k-points, spin-polarised): 3.0 min on 16 vCPUs (AMD EPYC).", "HSE06 DFPT permittivity and Born charges with their ground state (21 atoms, 12 k-points, spin-polarised): 9.9 min on 16 vCPUs (AMD EPYC).", "PBEsol+U single point, 4 runs (21 atoms, spin-polarised): from 12 s (3×3×3 k-mesh, light settings) to 38 s (48 k-points) on 4 vCPUs, summing to 1.7 min.", "PBEsol+U search for the lowest filling of the orbitals, 2 runs (21 atoms, 12 k-points, spin-polarised, light settings): 11 to 41 s each on 4 vCPUs (AMD EPYC).", "PBEsol+U relaxation, 2 runs (21 atoms, spin-polarised): 23 s (48 k-points, 9 steps) and 31 s (210 k-points, 2 steps) on 16 vCPUs (AMD EPYC).", "PBEsol+U single point with band energies, 2 runs (21 atoms, 210 k-points, spin-polarised): 36 s (bands at 113 k-points) and 38 s (bands at 31 k-points) on 16 vCPUs (AMD EPYC).", "PBEsol+U DFPT Γ-point phonons, permittivity and Born charges with their ground state (21 atoms, 48 k-points, spin-polarised): 13 min on 16 vCPUs (AMD EPYC).", "Together these used 39 vCPU-hours."]}}